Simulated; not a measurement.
{"formula": "Zr5Ge3", "space_group": "P6_3/mcm", "property": "relaxed structure and ground state", "method": {"name": "PBE", "program": "dft", "in_general": "The crystal is relaxed with density functional theory in a plane-wave PAW code, using PBE, a GGA functional, with spin. DFT starts from a learned potential's guess (PET-MAD or PET-OMat) where that lies near the starting structure, and from the starting structure too where the guess goes far. A few collinear magnetic orders are tried wherever a moment survives, and the relaxation keeps the starting symmetry unless such an order lowers it. All this is at 0 K, for perfectly ordered crystals, without zero-point energy, spin–orbit coupling, a Hubbard U or long-range dispersion forces."}, "structure": {"cell": {"a": 8.099, "c": 5.625}, "sites": [["Zr", "4d", "1/3", "2/3", 0], ["Zr", "6g", 0.2532, 0, 0.25], ["Ge", "6g", 0.6118, 0, 0.25]], "relaxed_in": "PBE", "starting_structure": "a calculated one from the Materials Project", "before_relaxation": {"space_group": "P6_3/mcm", "cell": {"a": 8.077, "c": 5.62}, "sites": [["Zr", "4d", "1/3", "2/3", 0], ["Zr", "6g", 0.2541, 0, 0.25], ["Ge", "6g", 0.6119, 0, 0.25]]}}, "values": {"volume_Å3_per_atom": 19.97, "density_g_per_cm3": 7.01, "formation_energy_eV_per_atom": -0.811, "band_gap_eV": 0.0, "magnetic_order": "none"}, "notes_on_the_results": {"notes": ["Relaxed Zr₅Ge₃: space group P6_3/mcm, 16 atoms in the primitive cell, 19.97 Å³ per atom, 7.01 g/cm³", "Neighbours: Zr1 has 8 Zr (2 at 2.81 and 6 at 3.38 Å) and 6 Ge at 2.87 Å. Zr2 has 5 Ge (2 at 2.76, 1 at 2.90 and 2 at 3.02 Å) and 10 Zr (4 at 3.38, 4 at 3.48 and 2 at 3.55 Å). Ge has 9 Zr at 2.76 to 3.02 Å. The shortest Ge–Ge distance is 3.35 Å.", "Formation energy: −0.811 eV per atom, from hcp Zr (space group P6_3/mmc) and Ge (space group Fd-3m).", "Magnetism: no moments. No lower state came from starting with parallel spins.", "Band gap (PBE): none, so it is a metal. The density of states at the Fermi level, averaged over about 0.1 eV, is 0.46 per eV per atom."]}, "run_times": {"this_calculation": ["PBE single point, 5 runs (16 atoms): from 8 s (36 k-points, spin-polarised) to 17 s (175 k-points, spin-polarised, light settings) on 4 vCPUs (AMD EPYC), summing to 61 s.", "PBE relaxation (16 atoms, 175 k-points, 4 steps): 19 s on 16 vCPUs (Intel Xeon).", "PBE single point with band energies (16 atoms, 175 k-points, bands at 78 k-points): 29 s on 16 vCPUs (Intel Xeon).", "Together these used 17 vCPU-minutes."]}}